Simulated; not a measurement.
{"formula": "Mg2InTaO6", "space_group": "R3", "property": "band gap", "method": {"name": "HSE06, without phonons or spin–orbit coupling, but for the values that name the coupling", "program": "dft"}, "notes": ["HSE06's band edges were sought on its k-mesh, at points where the ground state's bands lie at or near their edges, and where its own levels pointed to a narrower gap. So a place that symmetry doesn't fix is usually taken from those bands, and is only rough.", "The change that spin–orbit coupling makes to the gap is from HSE06 made self-consistent with it.", "Coordinates of k are in the reciprocal axes of the conventional cell."], "structure": {"cell": {"a": 5.241, "c": 14.131}, "sites": [["Mg", "3a", 0, 0, 0], ["Mg", "3a", 0, 0, 0.5003], ["In", "3a", 0, 0, 0.2135], ["Ta", "3a", 0, 0, 0.7071], ["O", "9b", 0.009, 0.7143, 0.6087], ["O", "9b", 0.0275, 0.3421, 0.7699]], "relaxed_in": "r²SCAN", "starting_structure": "a calculated one, made by putting other elements into a structure from the Materials Project or the Crystallography Open Database and relaxing it with the learned potential PET-OMat"}, "values": {"band_gap_eV": 5.52, "gap_type": "indirect", "valence_top_at": "near k = (0, 0, 0.75)", "conduction_bottom_at": "zone-boundary point k = (0, 0.5, 1)", "least_direct_gap_eV": 5.64, "least_direct_gap_at": "zone-boundary point k = (0, 0.5, 1)", "band_gap_with_spin_orbit_eV": 5.49, "least_direct_gap_with_spin_orbit_eV": 5.63}, "ground_state": {"method": "r²SCAN", "program": "dft", "energy_above_hull_meV_per_atom": 21, "band_gap_eV": 4.46, "band_gap_with_spin_orbit_eV": 4.42, "magnetic_order": "none"}, "notes_on_the_results": {"on_the_method": {"known_error": "In our tests on 35 oxides of early transition metals to which it gave over 4 eV, HSE06's gap was always wider than the measured one, mostly an edge of absorption, by 1.0 eV on average."}}, "run_times": {"this_property": ["HSE06 single point with band energies, 2 runs (10 atoms, bands at 3 k-points): 10 s (50 k-points) and 16 s (4×4×4 k-mesh) on 16 vCPUs (AMD EPYC).", "HSE06+SOC single point with band energies (10 atoms, 50 k-points, bands at 3 k-points): 80 s on 16 vCPUs (AMD EPYC).", "Together these used 28 vCPU-minutes."]}}